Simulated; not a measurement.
{"formula": "Zr2Co2Ir", "space_group": "Immm", "property": "orbital make-up of the electronic states", "method": {"name": "r²SCAN, with Löwdin's projections of the states", "program": "our DFT code", "known_error": "In our tests on 61 crystals, our DFT code and VASP agreed within 0.05 eV on a centre and 1 point on a share nine times in ten, but another choice of orbitals often changes a share by 10 to 60% of itself, and typically moves a centre by 0.1 eV, or by 0.3 for an early metal's d and 0.7 for a metal's p."}, "notes": ["Our DFT code projects the states on free atoms' orbitals, made orthogonal by Löwdin's method, and our own script averages over energy, so counts and shares are approximate.", "A shell's centre is the mean energy of the middle 80% of its filled states, over all its element's atoms, and its marks are the means around their 10% and 90% points. Its count includes its share of the bonds, so a formally empty shell has one too.", "Energies are from the Fermi level, and states are counted down to −12 eV, or −17 for Zr 4d. A shell may have gaps between its marks, so its centre is a mean and needn't be a level. Weight in a distant band can pull a mark far out, and the centre too.", "Densities of states are of both spins, and are converged to about 5%, except beside narrow peaks and in dips. Those at the Fermi level are averaged over about 0.1 eV, so beside a steep edge they take in its tail.", "The rest of the states lies in shells that aren't named, such as most elements' outer s, or in no orbital, as between the atoms. Most metals' empty p shells aren't projected on, so their neighbours' counts and shares take in part of that weight.", "These states are calculated without spin–orbit coupling, which would split Ir 5d.", "The remaining notes are on the crystal's structure and ground state.", "r²SCAN puts the magnetic metals Cr, Fe and Co too low in energy beside many of their compounds, so one that has been made can seem unstable, most of all where that element is among its competing phases."], "caution": "The crystal's structure or ground state is in some doubt; see the notes after the results.", "structure": {"cell": {"a": 4.278, "b": 4.884, "c": 7.536}, "sites": [["Zr", "4i", 0, 0, 0.2913], ["Co", "4g", 0, 0.2732, 0], ["Ir", "2b", 0, 0.5, 0.5]], "relaxed_in": "r²SCAN", "starting_structure": "a calculated one from the Alexandria database"}, "values": {"filled_shells": {"Zr 4d": {"electrons_per_atom": 3.1, "centre_eV": -2.59, "lower_mark_eV": -4.8, "upper_mark_eV": -0.5}, "Co 3d": {"electrons_per_atom": 7.9, "centre_eV": -2.01, "lower_mark_eV": -3.9, "upper_mark_eV": -0.6}, "Ir 5d": {"electrons_per_atom": 8.0, "centre_eV": -3.27, "lower_mark_eV": -4.7, "upper_mark_eV": -1.0}}, "states_at_the_fermi_level_per_eV_per_atom": 0.76, "mean_states_per_eV_per_atom_in_ranges_from_the_fermi_level": {"−1.5 to 0 eV": 1.2, "−0.3 to 0 eV": 0.76, "0 to 0.3 eV": 0.8, "0 to 1.5 eV": 0.94}, "shares_at_the_fermi_level_percent": {"Zr 4d": 42, "Co 3d": 31, "Ir 5d": 12, "the rest": 15}, "states_at_the_fermi_level_per_eV_per_atom_of_its_element": {"Zr 4d": 0.79, "Co 3d": 0.59, "Ir 5d": 0.46}}, "ground_state": {"method": "r²SCAN", "program": "our DFT code", "energy_above_hull_meV_per_atom": 154, "magnetic_order": "antiferromagnetic"}, "notes_on_the_results": {"notes": ["Within 1.5 eV of the Fermi level the density of states, per eV and atom and averaged over about 0.1 eV, is highest (1.59) at the lower end of that range. Within 1.5 eV of the Fermi level it is lowest (0.74) at −0.25 eV.", "The remaining notes are on the crystal's structure and ground state.", "DFT often gives a metal weak moments that the real one lacks, so this one's may not be real."]}, "run_times": {"this_property": ["Our DFT code, r²SCAN single point with density of states (10 atoms, 9×9×9 k-mesh, 16×16×16 k-mesh for the density of states, spin-polarised): 2.0 min on 16 vCPUs (AMD EPYC)."]}}